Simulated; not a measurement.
{"formula": "CrAu5", "space_group": "C2/m", "property": "Mössbauer parameters", "of": {"nucleus": "197Au"}, "method": {"name": "r²SCAN", "program": "dft", "known_error": "Those of linear gold(I) were 11 to 38% too small, and those of square-planar gold(III) up to 1.9 mm/s off, most of all where the measured one is near zero. These runs use the DFT code's usual PAW data, as the ground state did."}, "notes": ["The hyperfine field rests on the calculated magnetic order, leaves out its orbital and dipolar parts, which can be as large, and isn't given as a value. It has hardly been tested at this nucleus, and may be several times off.", "Spin–orbit coupling is left out, which can move the gradients at and beside Au. In our tests it moved some heavy elements' by next to nothing, and Bi's in Bi₂Se₃ by over half.", "The gradients are those of the magnetic state, whose order, uneven filling of the orbitals or slight distortion can give a site a gradient or an asymmetry that the structure's symmetry forbids.", "The remaining notes are on the crystal's structure and ground state.", "r²SCAN puts the magnetic metals Cr, Fe and Co too low in energy beside many of their compounds, so one that has been made can seem unstable, most of all where that element is among its competing phases.", "r²SCAN can give a metal moments that are too large, or that the real one lacks, and can choose the wrong order."], "caution": "Some of these results are doubtful; see the notes after them.", "values": {"sites": {"Au1": {"isomer_shift_mm_per_s": null, "quadrupole_splitting_mm_per_s": 0.67, "Vzz_1e21_V_per_m2": 6.01, "asymmetry": 0.59, "Vzz_axis": "towards a neighbouring Cr", "contact_hyperfine_field_T": null}, "Au2": {"isomer_shift_mm_per_s": null, "quadrupole_splitting_mm_per_s": -0.32, "Vzz_1e21_V_per_m2": -2.93, "asymmetry": 0.46, "Vzz_axis": "at 90° to its shortest bond (to Cr)", "contact_hyperfine_field_T": null}, "Au3": {"isomer_shift_mm_per_s": null, "quadrupole_splitting_mm_per_s": 0.42, "Vzz_1e21_V_per_m2": 3.98, "asymmetry": 0.18, "Vzz_axis": "at 83° to its shortest bond (to Au)", "contact_hyperfine_field_T": null}}}, "structure": {"cell": {"a": 5.001, "b": 8.73, "c": 4.989, "beta": 108.56}, "sites": [["Cr", "2a", 0, 0, 0], ["Au", "2d", 0, 0.5, 0.5], ["Au", "4g", 0, 0.333, 0], ["Au", "4h", 0, 0.1632, 0.5]], "relaxed_in": "r²SCAN", "starting_structure": "a calculated one from the Alexandria database"}, "ground_state": {"method": "r²SCAN", "program": "dft", "energy_above_hull_meV_per_atom": 19, "magnetic_order": "antiferromagnetic"}, "notes_on_the_results": {"notes": ["The parameters are for atoms at rest. Velocities are for the γ ray of 77.3 keV. The splitting has the sign of eQVzz, for the ground level's tabulated quadrupole moment Q of +547 mb (Stone, IAEA, INDC(NDS)-0833, 2021). A site's number counts its element's sites in the structure's order.", "At Au1 the isomer shift comes out as −0.16 mm/s.", "At Au1, a coarser mesh of k-points changes the quadrupole splitting by 0.06 mm/s.", "At Au1 the calculation gives a contact hyperfine field of size 41.8 T.", "At Au2 the isomer shift comes out as +0.78 mm/s.", "At Au2, a coarser mesh of k-points changes the quadrupole splitting by 0.02 mm/s.", "At Au2 the calculation gives a contact hyperfine field of size 18.4 T.", "At Au3 the isomer shift comes out as −0.04 mm/s.", "At Au3, a coarser mesh of k-points changes the quadrupole splitting by 0.04 mm/s.", "At Au3 the calculation gives a contact hyperfine field of size 5.0 T.", "By Löwdin's projections in the DFT code, Au1's d orbitals hold 9.76 electrons, and dxy + dx²−y² − (dxz + dyz)/2 − dz² is +0.01, with z along the axis of Vzz; Au2's d orbitals hold 9.75 electrons, and dxy + dx²−y² − (dxz + dyz)/2 − dz² is −0.01, with z along the axis of Vzz; Au3's d orbitals hold 9.75 electrons, and dxy + dx²−y² − (dxz + dyz)/2 − dz² is +0.01, with z along the axis of Vzz. These counts move charge from anions to cations, so they compare only between sites with like neighbours, and to about 0.03 electron. A positive imbalance makes Vzz more positive, but uneven p orbitals, which aren't counted, often outweigh it.", "The isomer shift is against a source in Pt, from the density at the nucleus by a straight line that is fitted to the measured shifts of 12 sites. It misses those by nearly a fifth of their range, so the shift isn't given as a value.", "The remaining notes are on the crystal's structure and ground state.", "In its magnetic order, a distortion strains the crystal by up to 1.1%, which is averaged out in the structure that is given."]}, "run_times": {"this_property": ["r²SCAN single point with electric field gradients (12 atoms, 910 k-points, spin-polarised): 3.3 min on 16 vCPUs (Intel Xeon).", "r²SCAN single point with electric field gradients on a coarser k-mesh as a check (12 atoms, 432 k-points, spin-polarised): 69 s on 16 vCPUs (Intel Xeon).", "r²SCAN single point (12 atoms, 480 k-points, spin-polarised): 80 s on 16 vCPUs (AMD EPYC).", "Together these used 92 vCPU-minutes."]}}